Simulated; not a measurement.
{"title": "Infrared bands before and after a step. SiH₄(g) → SiH₃* + H*, at two bonded surface atoms (bare Si and bare Si) on otherwise H-covered Si(110)", "sort": "dissociative adsorption", "process": "epitaxy on Si from the vapour, or its doping, pretreatment or contamination", "equation": "SiH₄(g) → SiH₃* + H*", "surface": "H-covered Si(110): unreconstructed. Each dangling bond bears H, except at the reacting site. The site is two bonded surface atoms (Si and Si), which are bare. What it costs to uncover a site isn't counted. In the equation, * marks a group on the surface.", "molecules": ["silane"], "series": [{"series": "dissociative adsorption, as the face changes (reaction: SiH₄(g) → SiH₃* + H*; crystal: Si; cover of the other sites: H)", "what_changes": "the face", "here": "(110), at two bonded surface atoms (bare Si and bare Si)"}, {"series": "dissociative adsorption, as the reaction changes (crystal: Si; face: (110); cover of the other sites: H; at two bonded surface atoms (bare Si and bare Si))", "what_changes": "the reaction", "here": "SiH₄(g) → SiH₃* + H*"}, {"series": "dissociative adsorption, as the crystal changes (reaction: SiH₄(g) → SiH₃* + H*; face: (110); cover of the other sites: H; site: two bonded surface atoms)", "what_changes": "the crystal", "here": "Si, at two bonded surface atoms (bare Si and bare Si)"}, {"series": "dissociative adsorption, as the site changes (reaction: SiH₄(g) → SiH₃* + H*; crystal: Si; face: (110); cover of the other sites: H)", "what_changes": "the site", "here": "at two bonded surface atoms (bare Si and bare Si)"}, {"series": "dissociative adsorption, as the site's atoms change (reaction: SiH₄(g) → SiH₃* + H*; crystal: Si; face: (110); cover of the other sites: H; site: two bonded surface atoms)", "what_changes": "the site's atoms", "here": "at two bonded surface atoms (bare Si and bare Si)"}], "method": {"structures": "The slab has 5 atomic layers, and was built at the bulk's r²SCAN+rVV10 lattice constants. Its lowest layer is held, as is the underside's ending of H. The top's reconstruction and cover were chosen, and weren't tested against others. A learned potential (or in a few steps a rule) proposed the step's product, and r²SCAN+rVV10 in our DFT code relaxed it and the surface before the step. Lower forms may exist. The periodic cell is 11.53 by 10.87 Å at 90°, with about 10 Å of vacuum along z. For this record each method relaxed all but the 24 held atoms again, in that same cell, by our quasi-Newton optimiser on VASP's forces, to 0.015 eV/Å unless a doubt says otherwise.", "dft": "Plane-wave PAW DFT in VASP 6.6.1, with a cutoff of 520 eV, a 2×2 mesh of k-points shifted from Γ by 0.5 and 0.5 of a step, Gaussian smearing of 0.02 eV, a dipole correction, and no spin unless a note says so. A value is r²SCAN+rVV10's unless it names another method.", "vibrations": "Each method's force constants are from central differences of its forces, at ±0.03 Å, or ±0.015 Å for an H on C, N, O, F or another H. Only the atoms whose positions are listed move: the added and the reacting groups, some other groups whose bond to H the step stretches, shortens or turns, and some of the atoms that hold them. The others are held in place, and atoms that a translation of the slab relates share their constants.", "bands": "A band gathers nearby modes with one assignment, and gives their summed intensity and their mean wavenumber, weighted by the intensities of r²SCAN+rVV10's modes. Another method's modes, and those with every moving H replaced by D, are matched by overlap, and left out where that is poor. Modes under 300 cm⁻¹ aren't given, nor the slab's own, nor most that are dark because like groups move out of phase. A band's coupling is the kinetic energy that the held neighbours would have as free masses, as a share of its own. It's stated from 4%, where the band is less sure, and the band is left out from 8%, or from 30% for a ligand's own motion. Some that are given still lie among the slab's own phonons, and would mix with them.", "assignments": "Our code makes the assignments, by each bond's share of the potential energy and the bends' kinetic energies. Shares are rough for bends, and for bonds in a ring or a bridge, so a name with a share under half is unsure too. “On” lists a group's bonded neighbours, and a dash says nothing of a bond's order. Symmetric and antisymmetric compare a bridge's bonds to like atoms, and otherwise the like bonds of the atom that is named first. A force constant is the Cartesian one between the bond's two atoms, along the bond, and not a valence one.", "intensities": "An intensity is the usual double-harmonic one, per mole of cells, for only the named directions of the field. The normal one is from the slope of the whole cell's dipole, so it includes the slab's screening, and is that for a field in the vacuum. That slope is found from the forces in fields of ±0.1 V/Å. The in-plane one sums both directions, from PBEsol's Born charges by perturbation theory, with no dipole correction. These are rough on so few k-points, and what their sum misses zero by is taken off the slab's own heavy atoms. ", "anharmonicity": "“With anharmonicity” is an estimate for stretches of H, which takes each bond as a Morse oscillator whose exponent is from DFT's forces at ±0.06 Å, with one exponent for all of a carbon's H. It's rough for hydrogen-bonded groups."}, "known_errors": ["Against 31 measured bands of groups on semiconductors, r²SCAN+rVV10's wavenumbers (with anharmonicity for stretches of H, and otherwise harmonic) are a median 0.6% off, or 12 cm⁻¹, with 12 too high. 30 are within 6%, and the worst is 7% off. Of 23 differences of 20 cm⁻¹ or more between like bands, 23 have the right sign, and their median error is 30%. That passed our marks, which were a median of 2.5%, nine in ten within 6%, four signs in five, and differences to 50%.", "Intensities weren't checked on surfaces. In 21 measured bands of 8 small gases, r²SCAN+rVV10's are a median 18% off, and lie between 0.7 and 1.6 times the measured ones, which are themselves unsure by 10 to 20%.", "On 10 structures, letting one more shell of atoms move moved the bands above 1200 cm⁻¹ by a median of under 0.1% (at most 0.9%), and moved or split the lower ones by a median 0.7% (at most 7.4%). The former's intensities of over 10 km/mol changed by a median of under 1% (at most 87%).", "On 10 structures, a cutoff of 800 eV with finer grids (or on a metal a finer k-mesh and semicore shells) moved the bands above 1200 cm⁻¹ by a median 0.4% (at most 0.9%), and moved or split the lower ones by a median 0.2% (at most 2.1%). The former's intensities of over 10 km/mol changed by a median 3% (at most 25%).", "Wavenumbers are unscaled, and are for this one structure at rest, with its periodic images moving in phase. Overtones, Fermi resonances, line widths, temperature, other conformers and sites, and coupling to groups that are held are all left out."], "after_the_step": {"moving_atoms": "Si₃H₄", "modes_given": "12 of 21", "bands": [{"assignment": "Si–H stretch of SiH₃ on Si", "at": "Si83", "modes": 3, "harmonic_per_cm": {"r²SCAN+rVV10": 2219, "rev-vdW-DF2": 2150, "PBEsol": 2145}, "range_per_cm": [2192, 2235], "by_field_per_cm": {"normal": 2193, "in_plane": 2222}, "with_anharmonicity_per_cm": 2143, "harmonic_with_D_per_cm": 1598, "bond_Å": {"r²SCAN+rVV10": 1.485, "rev-vdW-DF2": 1.496, "PBEsol": 1.5}, "force_constant_eV_per_Å2": 16.6}, {"assignment": "Si–H stretch of SiH on three Si", "at": "Si5", "modes": 1, "harmonic_per_cm": {"r²SCAN+rVV10": 2140, "rev-vdW-DF2": 2064, "PBEsol": 2077}, "with_anharmonicity_per_cm": 2060, "harmonic_with_D_per_cm": 1539, "bond_Å": {"r²SCAN+rVV10": 1.496, "rev-vdW-DF2": 1.509, "PBEsol": 1.51}, "force_constant_eV_per_Å2": 15.7}, {"assignment": "antisymmetric deformation of SiH₃ on Si", "at": "Si83", "modes": 2, "harmonic_per_cm": {"r²SCAN+rVV10": 936, "rev-vdW-DF2": 904, "PBEsol": 882}, "harmonic_with_D_per_cm": 671}, {"assignment": "umbrella of SiH₃ on Si", "at": "Si83", "modes": 1, "harmonic_per_cm": {"r²SCAN+rVV10": 865, "rev-vdW-DF2": 837, "PBEsol": 806}, "harmonic_with_D_per_cm": 641}, {"assignment": "bend of SiH on three Si", "at": "Si5", "modes": 2, "harmonic_per_cm": {"r²SCAN+rVV10": 631, "rev-vdW-DF2": 611, "PBEsol": 594}, "range_per_cm": [624, 637], "harmonic_with_D_per_cm": 484, "normal_intensity_km_per_mol": {"r²SCAN+rVV10": 1.3, "rev-vdW-DF2": 1.3, "PBEsol": 1.0}}, {"assignment": "rock of SiH₃ on Si", "at": "Si83", "mixed_with": "motion of the slab's own bonds (17%)", "modes": 2, "harmonic_per_cm": {"r²SCAN+rVV10": 530, "rev-vdW-DF2": 512, "PBEsol": 498}, "range_per_cm": [523, 532], "normal_intensity_km_per_mol": {"r²SCAN+rVV10": 0.9, "rev-vdW-DF2": 1.0, "PBEsol": 0.9}}, {"assignment": "Si–Si stretch of SiH₃ on Si", "at": "Si83", "share_percent": 78, "mixed_with": "motion of the slab's own bonds (21%)", "coupling_percent": 5, "modes": 1, "harmonic_per_cm": {"r²SCAN+rVV10": 452, "rev-vdW-DF2": 438, "PBEsol": 443}, "normal_intensity_km_per_mol": {"r²SCAN+rVV10": 0.1, "rev-vdW-DF2": 0.1, "PBEsol": 0.2}, "bond_Å": {"r²SCAN+rVV10": 2.354, "rev-vdW-DF2": 2.365, "PBEsol": 2.353}, "force_constant_eV_per_Å2": 8.4}], "agreement": "rev-vdW-DF2's wavenumbers lie a mean 3.3% below r²SCAN+rVV10's, and it agrees on the order of 5 of 5 pairs of bands 20 to 200 cm⁻¹ apart. PBEsol's wavenumbers lie a mean 4.7% below r²SCAN+rVV10's, and it agrees on the order of 5 of 5 pairs of bands 20 to 200 cm⁻¹ apart.", "positions_Å": "Si2 3.85 1.37 13.66; Si5 5.77 2.73 13.60; Si83 4.01 0.46 15.83; H84 5.77 3.59 14.83; H85 3.26 1.39 16.71; H86 3.47 -0.90 16.00; H87 5.44 0.47 16.25"}, "difference_spectrum": {"about": "r²SCAN+rVV10's harmonic spectrum of the moving groups alone, after the step less before, for a field along the normal, with Gaussian lines 20 cm⁻¹ wide at half height. A band that only shifts makes a loss beside a gain, though one of the two can be too low or too weak to be listed. Gases aren't included. Nor are any groups that were held, whose intensities can change by as much or more, as an adsorbate screens or turns them.", "peaks": [{"per_cm": 2192, "mostly": "Si–H stretch of SiH₃ on Si"}, {"per_cm": 2140, "mostly": "Si–H stretch of SiH on three Si"}]}, "notes": ["No bands were calculated before the step, where the reacting site has only bare atoms."], "run_times": ["r²SCAN+rVV10 relaxation in VASP, after a rough warm-up in PBEsol (87 atoms): 476 s on 32 vCPUs (AMD EPYC).", "r²SCAN+rVV10 force constants and dipole derivatives by finite differences in VASP, after a rough warm-up in PBEsol, 2 runs (87 atoms): 3,109 to 3,499 s each on 32 vCPUs (AMD EPYC).", "r²SCAN+rVV10 forces in two fields along the normal in VASP, after a rough warm-up in PBEsol (87 atoms): 577 s on 32 vCPUs (AMD EPYC).", "rev-vdW-DF2 relaxation in VASP, after a rough warm-up in PBEsol (87 atoms): 524 s on 16 vCPUs (AMD EPYC).", "rev-vdW-DF2 force constants and dipole derivatives by finite differences in VASP, after a rough warm-up in PBEsol (87 atoms): 5,453 s on 16 vCPUs (AMD EPYC).", "rev-vdW-DF2 forces in two fields along the normal in VASP, after a rough warm-up in PBEsol (87 atoms): 738 s on 16 vCPUs (AMD EPYC).", "PBEsol relaxation in VASP, after a rough warm-up in PBEsol (87 atoms): 230 s on 16 vCPUs (Intel Xeon).", "PBEsol force constants and dipole derivatives by finite differences in VASP, after a rough warm-up in PBEsol (87 atoms): 3,586 s on 16 vCPUs (Intel Xeon).", "PBEsol Born charges by perturbation theory in VASP, after a rough warm-up in PBEsol (87 atoms): 1,126 s on 16 vCPUs (AMD EPYC).", "PBEsol forces in two fields along the normal in VASP, after a rough warm-up in PBEsol (87 atoms): 352 s on 16 vCPUs (AMD EPYC)."]}